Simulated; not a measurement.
{"formula": "ZrSeS", "space_group": "P3m1", "property": "Seebeck coefficient against doping and temperature", "of": {"carriers": "holes"}, "method": {"name": "Boltzmann equation at a constant relaxation time, on HSE06's bands with spin–orbit coupling, as our own script fitted them to its levels and r²SCAN's", "program": "The DFT code and BoltzTraP2 26.3.1", "known_error": "In our tests on 16 doped crystals with gaps under 1 eV in r²SCAN, it missed 66 measured coefficients by 20 μV/K in the median, and nine in ten by under 70."}, "notes": ["Each mass is that of one parabolic band with as many holes and the same conductivity or Seebeck coefficient. Those are of the holes alone, and count the undoped crystal's own among them.", "The values without an axis are for grains of all orientations side by side.", "While one sign of carrier conducts, the coefficient depends on how the relaxation time changes with energy, and not on its length. The second set of values has scattering in proportion to the density of states, which in doped crystals missed measurements by more, nearly always falling short, and sometimes had the wrong sign.", "Doping only moves the Fermi level in the static crystal's bands, which is crude at 10²¹ per cm³. Phonon drag and polarons are left out, and whether the crystal can be so doped or so heated isn't calculated."], "caution": "Some of these results are doubtful; see the notes after them.", "structure": {"cell": {"a": 3.731, "c": 6.029}, "sites": [["Zr", "1a", 0, 0, 0], ["Se", "1b", "1/3", "2/3", 0.2686], ["S", "1c", "2/3", "1/3", 0.7697]], "relaxed_in": "r²SCAN+rVV10", "starting_structure": "a calculated one from the Materials Project"}, "values": {"net_doping_per_cm3": [1e+18, 1e+19, 1e+20, 1e+21], "seebeck_coefficient_microvolt_per_K": {"300 K": [450, 263, 126, 38], "600 K": [585, 389, 211, 77], "900 K": [634, 458, 268, 112]}, "seebeck_coefficient_with_scattering_by_density_of_states_microvolt_per_K": {"300 K": [357, 170, 52, 18], "600 K": [481, 287, 124, 40], "900 K": [553, 363, 183, 63]}, "seebeck_coefficient_by_axis_microvolt_per_K": {"a": {"300 K": [439, 252, 117, 39], "600 K": [575, 379, 204, 79], "900 K": [625, 452, 264, 115]}, "c": {"300 K": [540, 347, 163, 35], "600 K": [630, 432, 235, 71], "900 K": [668, 477, 280, 104]}}, "conductivity_over_relaxation_time_1e18_per_ohm_m_s": {"300 K": [0.061, 0.58, 4.9, 37], "600 K": [0.049, 0.48, 4.5, 37], "900 K": [0.044, 0.43, 4.2, 36]}, "conductivity_over_relaxation_time_by_axis_1e18_per_ohm_m_s": {"a": {"300 K": [0.081, 0.77, 6.0, 42], "600 K": [0.06, 0.59, 5.4, 42], "900 K": [0.053, 0.51, 4.9, 41]}, "c": {"300 K": [0.019, 0.2, 2.9, 28], "600 K": [0.027, 0.27, 2.9, 27], "900 K": [0.028, 0.28, 2.8, 25]}}, "undoped_seebeck_coefficient_microvolt_per_K": {"600 K": 56, "900 K": 2}, "undoped_seebeck_coefficient_with_scattering_by_density_of_states_microvolt_per_K": {"600 K": 696, "900 K": 425}, "undoped_seebeck_coefficient_by_axis_microvolt_per_K": {"a": {"600 K": -26, "900 K": -82}, "c": {"600 K": 576, "900 K": 515}}, "undoped_conductivity_over_relaxation_time_1e18_per_ohm_m_s": {"600 K": 0.0001, "900 K": 0.0094}, "undoped_conductivity_over_relaxation_time_by_axis_1e18_per_ohm_m_s": {"a": {"600 K": 0.00013, "900 K": 0.012}, "c": {"600 K": 4.2e-05, "900 K": 0.004}}, "undoped_carriers_of_each_sign_per_cm3": {"600 K": 1100000000000000.0, "900 K": 1.1e+17}, "fermi_level_below_the_valence_band_top_eV": {"300 K": [-0.06, 0.0, 0.09, 0.3], "600 K": [-0.2, -0.08, 0.05, 0.29], "900 K": [-0.37, -0.19, 0.0, 0.27]}, "conductivity_mass_in_electron_masses": {"300 K": [0.47, 0.48, 0.57, 0.75], "600 K": [0.58, 0.58, 0.62, 0.77], "900 K": [0.65, 0.65, 0.67, 0.79]}, "seebeck_mass_in_electron_masses": {"300 K": [0.71, 0.76, 1.0, 1.3], "600 K": [1.0, 1.0, 1.1, 1.3], "900 K": [1.2, 1.2, 1.2, 1.4]}, "highest_power_factor_over_relaxation_time_1e10_W_per_m_K2_s": {"300 K": 8.5, "600 K": 25, "900 K": 45}, "doping_at_that_power_factor_per_cm3": {"300 K": 2e+20, "600 K": 4e+20, "900 K": 8e+20}, "seebeck_coefficient_at_that_power_factor_microvolt_per_K": {"300 K": 90, "600 K": 127, "900 K": 125}, "with_a_coefficient_of_at_least_100_microvolt_per_K": {"highest_power_factor_over_relaxation_time_1e10_W_per_m_K2_s": {"300 K": 8.4}, "doping_at_that_power_factor_per_cm3": {"300 K": 2e+20}, "seebeck_coefficient_at_that_power_factor_microvolt_per_K": {"300 K": 101}}, "gap_of_these_bands_eV": 1.19}, "ground_state": {"method": "r²SCAN+rVV10", "program": "dft", "energy_above_hull_meV_per_atom": 0, "magnetic_order": "none"}, "notes_on_the_results": {"notes": ["The bands are r²SCAN's, corrected by a fit to HSE06's own levels at 72 k-points. Near the edges the fit misses a point that is left out of it by about 2 meV, on average.", "The bands have a gap of 1.19 eV, against a gap of 0.82 eV in r²SCAN with spin–orbit coupling.", "Within 0.3 eV of their top, the valence bands have maxima at Γ (one valley) and at Γ (one valley, 0.06 eV lower).", "The sums count the calculated bands' states within 1.2 eV of the band edges, with BoltzTraP2's limit on the Fermi function's argument (fd._FD_XMAX) set to 60. For the second set, our script finds the mean squared velocity at each energy in bins of 0.005 meV, on up to eight randomly shifted k-meshes.", "BoltzTraP2 interpolated the bands from 443 k-points that symmetry leaves distinct, and misses further points near the edges by about 1 meV. As a check, the sums were repeated with those further points in the interpolation, with other random shifts. That changes the given tables of Seebeck coefficients and conductivities by 4% or less, with a coefficient's size taken as at least 86 μV/K and at most 500.", "The undoped crystal's own electrons and holes change the coefficient by 10 μV/K or more up to 10¹⁸ per cm³ at 900 K, and the second set's often at heavier doping and lower temperature too. Those values hang on the gap, and on giving electrons and holes the same relaxation time.", "The undoped values hang on the gap, and the coefficient above all on the assumption that electrons and holes have the same relaxation time. At 600 K they hold only for a perfect crystal, since a real one's defects can outnumber so few carriers. At 300 K so few carriers cross the gap that they aren't given.", "The highest power factor is sought among the dopings of 10¹⁷ to 10²¹ per cm³ that give the coefficient the carriers' own sign, and leave the Fermi level within 0.5 eV of the gap. At 300 K its coefficient is under 100 μV/K in size, so the carriers' own conduction of heat would leave a poor thermoelectric.", "The remaining notes are on the crystal's structure and ground state.", "At its size, the gap in r²SCAN+rVV10 is typically 20 to 40% too narrow, by our tests, and can be under half the real one."]}, "run_times": {"this_property": ["r²SCAN single point, 2 runs (3 atoms): 6 s (144 k-points) and 7 s (600 k-points) on 4 vCPUs (AMD EPYC).", "r²SCAN single point with band energies, 3 runs (3 atoms, 375 k-points): from 5 s (bands at 26 k-points) to 8 s (bands at 207 k-points) on 4 vCPUs (AMD EPYC), summing to 18 s.", "r²SCAN+SOC single point with band energies, 3 runs (3 atoms, 288 k-points): from 10 s (bands at 38 k-points) to 18 s (bands at 72 k-points) on 4 vCPUs (Intel Xeon), summing to 42 s.", "r²SCAN+SOC single point with band energies, 2 runs (3 atoms, 288 k-points): 11 s (bands at 192 k-points) and 11 s (bands at 194 k-points) on 16 vCPUs (AMD EPYC).", "Gaussian-process model of a hybrid's correction to the bands, 3 runs: 1 to 2 s each on 4 vCPUs (AMD EPYC), summing to 4 s.", "HSE06+SOC single point with band energies, 2 runs (3 atoms, 144 k-points, light settings): 52 s (bands at 20 k-points) and 72 s (bands at 28 k-points) on 16 vCPUs.", "BoltzTraP2, band interpolation and Boltzmann transport, 2 runs (3 atoms, 10 bands): 23 s (443 irreducible k-points) and 26 s (483 irreducible k-points) on 4 vCPUs (AMD EPYC).", "BoltzTraP2, band interpolation and search for valleys (3 atoms, 10 bands, 443 irreducible k-points): 5 s on 4 vCPUs (AMD EPYC).", "Together these used 48 vCPU-minutes."]}}